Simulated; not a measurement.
{"formula": "Rb3TlO3", "space_group": "C2/m", "property": "relaxed structure and formation energy", "method": {"name": "r²SCAN", "program": "dft", "known_error": "On oxides and halides in our tests, it missed measured formation enthalpies by 0.07 eV per atom and volumes by 1% on average. Its competing phases and elements may have used any of our builds. Put on one zero, their energies agreed within 0.13 meV per atom in nine of ten, but about one magnetic run in fifty ended in another state."}, "notes": ["A learned potential took the relaxation's first steps, and DFT finished it. No distortion of lower symmetry was looked for, except any that an order of spins or orbitals brings, so the crystal may be unstable against one.", "The values with spin–orbit coupling rest on a further run, with no atom moved. All the others leave it out.", "The hull is built from a list of measured and predicted phases of these elements, in the same method. Most of those were relaxed by a learned potential and then loosely by DFT, which in a few left the potential's cell as it was.", "Without spin–orbit coupling, which lowers free atoms of Tl, Pb, Bi and Po, the cohesive energy is too high.", "A label such as Rb1 counts that element's sites, in the structure's order.", "The formation energy is relative to bcc Rb, hcp Tl and O₂ molecules.", "The gap in r²SCAN is typically 20 to 30% too narrow, by our tests."], "values": {"formation_energy_eV_per_atom": -1.197, "energy_above_hull_meV_per_atom": 9, "cohesive_energy_eV_per_atom": 3.03, "band_gap_eV": 1.86, "gap_is_direct": false, "least_direct_gap_eV": 1.9, "density_g_per_cm3": 5.31, "volume_Å3_per_atom": 22.74, "magnetic_order": "none", "formation_energy_with_spin_orbit_eV_per_atom": -1.193, "band_gap_with_spin_orbit_eV": 1.86, "least_direct_gap_with_spin_orbit_eV": 1.89, "dimensions_of_bonding": 3, "is_polar": false, "nearest_neighbours_Å": {"Tl–O": 2.12, "Rb–O": 2.66}, "neighbours": {"Rb1": "6 O (2 at 2.76, 2 at 3.15 and 2 at 3.19 Å, the nearest two 90° apart)", "Rb2": "6 O (2 at 2.87, 2 at 3.07 and 2 at 3.38 Å)", "Rb3": "5 O (1 at 2.66, 2 at 3.03 and 2 at 3.10 Å) [distorted RbO₅ square pyramid]", "Tl": "4 O (2 at 2.12, 1 at 2.22 and 1 at 2.24 Å) [TlO₄, with angles of 86, 109, 112 and 118°]", "O1": "2 Tl at 2.22 and 2.24 Å (94° apart) and 5 Rb (1 at 2.66, 2 at 3.19 and 2 at 3.38 Å)", "O2": "1 Tl at 2.12 Å and 6 Rb at 2.76 to 3.15 Å"}, "shortest_distances_of_other_pairs_Å": {"Rb–Rb": 3.15, "Tl–Tl": 3.27, "Rb–Tl": 3.43}, "lowest_mixture_of_other_formulas": [{"formula": "Rb8Tl2O7", "space_group": "P2_1/c", "share_of_atoms": 0.809, "formation_energy_eV_per_atom": -1.198, "structure_is_by_analogy": true}, {"formula": "RbTlO2", "space_group": "R-3m", "share_of_atoms": 0.191, "formation_energy_eV_per_atom": -1.12, "structure_is_from": "the Materials Project"}], "energy_above_that_mixture_meV_per_atom": -15}, "structure": {"cell": {"a": 7.773, "b": 11.944, "c": 6.968, "beta": 100.19}, "sites": [["Rb", "4g", 0, 0.1891, 0], ["Rb", "4h", 0, 0.2524, 0.5], ["Rb", "4i", 0.3668, 0, 0.1458], ["Tl", "4i", 0.1903, 0, 0.6437], ["O", "4i", 0.0919, 0, 0.3245], ["O", "8j", 0.1886, 0.3527, 0.2261]], "relaxed_in": "r²SCAN", "before_relaxation": {"source": "a guess, made by putting other elements into another crystal's structure, and relaxing or resizing it with learned potentials", "space_group": "C2/m", "cell": {"a": 7.696, "b": 12.03, "c": 7.025, "beta": 100.57}, "sites": [["Rb", "4g", 0, 0.1909, 0], ["Rb", "4h", 0, 0.2535, 0.5], ["Rb", "4i", 0.3682, 0, 0.1459], ["Tl", "4i", 0.1885, 0, 0.6474], ["O", "4i", 0.0979, 0, 0.3286], ["O", "8j", 0.1896, 0.3529, 0.2251]]}}, "notes_on_the_results": {"notes": ["Through its 4 O, Tl shares an edge with 1 Tl. That count leaves out Rb.", "The crystal lies 9 meV per atom above another structure of this formula, one from the Materials Project in space group P2_1/c. That structure has a formation energy of −1.206 eV per atom and 23.0 Å³ per atom, and is listed with 28 atoms in its primitive cell. On its own mesh of k-points, that structure's gap is 1.9 eV in r²SCAN. The Materials Project or the COD lists a sample in that space group.", "The relaxed crystal is itself among the listed phases, one built by analogy with a form of Rb₃GaO₃.", "No moments survive from a start with parallel spins.", "The band gap is indirect, from the zone-boundary point k = (0.5, 0.5, −0.5) to Γ. The least direct gap lies at Γ. Here k is in the reciprocal axes of the conventional cell."]}, "run_times": {"relaxation_and_ground_state": ["The learned potential PET-MAD, first guess at the structure, which DFT may not use (14 atoms): 10 s on 4 vCPUs (Intel Xeon).", "r²SCAN single point, 2 runs (14 atoms): 12 s (3×3×3 k-mesh) and 21 s (30 k-points, spin-polarised) on 4 vCPUs (Intel Xeon).", "r²SCAN single point (14 atoms, 128 k-points): 12 s on 16 vCPUs (Intel Xeon).", "r²SCAN relaxation (14 atoms, 30 k-points, 4 steps): 13 s on 16 vCPUs (Intel Xeon).", "r²SCAN single point with band energies (14 atoms, 30 k-points, bands at 76 k-points): 9 s on 16 vCPUs (Intel Xeon).", "r²SCAN single point with band energies (14 atoms, 30 k-points, bands at 23 k-points): 17 s on 4 vCPUs (Intel Xeon).", "r²SCAN+SOC single point with band energies (14 atoms, 3×3×3 k-mesh, bands at 11 k-points): 15 s on 16 vCPUs (Intel Xeon).", "Together these used 17 vCPU-minutes."]}}